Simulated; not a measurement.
{"formula": "Na2HPO4·H2O", "space_group": "P-1", "property": "orbital make-up of the electronic states", "method": {"name": "r²SCAN, with Löwdin's projections of the states", "program": "our DFT code", "known_error": "In our tests on 61 crystals, our DFT code and VASP agreed within 0.05 eV on a centre and 1 point on a share nine times in ten, but another choice of orbitals often changes a share by 10 to 60% of itself, and typically moves a centre by 0.1 eV, or by 0.3 for an early metal's d and 0.7 for a metal's p."}, "notes": ["Our DFT code projects the states on free atoms' orbitals, made orthogonal by Löwdin's method, and our own script averages over energy, so counts and shares are approximate.", "A shell's centre is the mean energy of the middle 80% of its filled states, over all its element's atoms, and its marks are the means around their 10% and 90% points. Its count includes its share of the bonds, so a formally empty shell has one too.", "What a shell has below the lowest energy that is counted, as in the 2s bands of N, O and F, is left out, so its count can be short.", "Energies are from the valence-band top, and states are counted down to −12 eV. A shell may have gaps between its marks, so its centre is a mean and needn't be a level. Weight in a distant band can pull a mark far out, and the centre too.", "The shares of the highest filled and the lowest empty state are means over any states that are degenerate with them. Those within 0.3 eV can differ, since a flatter band nearby can outweigh that state.", "The remaining notes are on the crystal's structure and ground state.", "The gap in r²SCAN is typically 20 to 30% too narrow, by our tests."], "caution": "Some of these results are doubtful; see the notes after them.", "structure": {"cell": {"a": 5.547, "b": 5.689, "c": 7.894, "alpha": 103.38, "beta": 107.89, "gamma": 102.33}, "sites": [["Na", "2i", 0.0166, 0.1647, 0.2147], ["Na", "2i", 0.2329, 0.7771, 0.4301], ["H", "2i", 0.2505, 0.3623, 0.9437], ["H", "2i", 0.3007, 0.7829, 0.1156], ["H", "2i", 0.4454, 0.0719, 0.1589], ["P", "2i", 0.3695, 0.4151, 0.7057], ["O", "2i", 0.2048, 0.2682, 0.8084], ["O", "2i", 0.2715, 0.9414, 0.0992], ["O", "2i", 0.2707, 0.6413, 0.6883], ["O", "2i", 0.3038, 0.2142, 0.5203], ["O", "2i", 0.3323, 0.5058, 0.1715]], "relaxed_in": "r²SCAN", "starting_structure": "a calculated one from the Materials Project"}, "values": {"filled_shells": {"H 1s": {"electrons_per_atom": 0.4, "centre_eV": -6.68, "lower_mark_eV": -8.3, "upper_mark_eV": -3.5}, "P 3p": {"electrons_per_atom": 1.1, "centre_eV": -4.53, "lower_mark_eV": -7.4, "upper_mark_eV": -2.3}, "O 2p": {"electrons_per_atom": 5.1, "centre_eV": -2.51, "lower_mark_eV": -6.4, "upper_mark_eV": -0.3}}, "shares_within_0.3_eV_of_the_valence_band_top_percent": {"O 2p": 98, "the rest": 1}, "shares_within_0.3_eV_of_the_conduction_band_bottom_percent": {"H 1s": 9, "O 2p": 3, "the rest": 88}, "shares_of_the_highest_filled_state_percent": {"O 2p": 99, "the rest": 1}, "shares_of_the_lowest_empty_state_percent": {"H 1s": 9, "O 2p": 1, "the rest": 90}}, "ground_state": {"method": "r²SCAN", "program": "our DFT code", "energy_above_hull_meV_per_atom": 0, "magnetic_order": "none"}, "notes_on_the_results": {"notes": ["The rest of the states lies in shells that aren't named, such as most elements' outer s, or in no orbital, as between the atoms. At the conduction-band bottom it is so large that the named shells are a poor description. Most metals' empty p shells aren't projected on, so their neighbours' counts and shares take in part of that weight."]}, "run_times": {"this_property": ["Our DFT code, r²SCAN single point with density of states (22 atoms, 100 k-points, 968-point k-mesh for the density of states): 46 s on 16 vCPUs (AMD EPYC)."]}}